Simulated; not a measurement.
{"formula": "MnSiO3", "space_group": "I4_1/a", "property": "effective masses", "method": {"name": "r²SCAN+U without spin–orbit coupling or phonons, as the bare bands' conductivity masses, averaged over each edge's carriers at 300 K", "program": "The DFT code and BoltzTraP2 26.3.1"}, "notes": ["A carrier's mass is the harmonic mean over directions.", "The distance to the next band is the least at one k-point, among the states within 0.1 eV of the edge.", "A density-of-states mass is that of one band with both spins which would hold as many carriers.", "The moments are held in their order, which a real crystal may have lost at 300 K. Another order, even of nearly the same energy, can halve or double a heavy mass.", "These masses can depend strongly on the U, and with the same U two codes differed by a quarter in one of our tests. Real carriers in such a crystal may hop as small polarons, which are left out.", "The remaining notes are on the crystal's structure and ground state.", "In our tests on oxides of divalent Mn or Ni, the gap in r²SCAN with a U was mostly too narrow, by up to 1.8 eV.", "r²SCAN+U can choose the wrong magnetic order, or give one to a crystal that really has none."], "caution": "Some of these results are doubtful; see the notes after them.", "values": {"electron_mass_mₑ": 0.42, "electron_masses_by_direction_mₑ": {"in the ab plane": 0.41, "along c": 0.43}, "electron_density_of_states_mass_mₑ": 0.29, "effective_density_of_conduction_states_at_300_K_per_cm3": 4e+18, "conduction_bottom_at": "Γ", "distance_to_the_next_conduction_band_of_its_spin_eV": 0.69, "distance_to_the_conduction_bottom_of_the_other_spin_eV": 0.04, "hole_mass_mₑ": 41, "hole_masses_by_direction_mₑ": {"in the ab plane": 38, "along c": 47}, "hole_density_of_states_mass_mₑ": 8.5, "effective_density_of_valence_states_at_300_K_per_cm3": 6.2e+20, "valence_top_at": "Γ", "distance_to_the_next_valence_band_of_its_spin_eV": 0.0, "distance_to_the_valence_top_of_the_other_spin_eV": 0.65}, "structure": {"origin_choice": 2, "cell": {"a": 11.784, "c": 11.636}, "sites": [["Mn", "8c", 0, 0, 0], ["Mn", "8e", 0, 0.25, 0.3736], ["Mn", "16f", 0.126, 0.0082, 0.2411], ["Si", "4a", 0, 0.25, 0.125], ["Si", "4b", 0, 0.25, 0.625], ["Si", "8d", 0, 0, 0.5], ["Si", "16f", 0.1266, 0.0141, 0.7402], ["O", "16f", 0.03, 0.0627, 0.8268], ["O", "16f", 0.0342, 0.1469, 0.5355], ["O", "16f", 0.0474, 0.4589, 0.3634], ["O", "16f", 0.0655, 0.3333, 0.0341], ["O", "16f", 0.1403, 0.4728, 0.5567], ["O", "16f", 0.1703, 0.0401, 0.0462]], "relaxed_in": "r²SCAN+U (U = 1.7 eV on Mn)", "starting_structure": "a calculated one from the Materials Project"}, "ground_state": {"method": "r²SCAN+U", "program": "dft", "energy_above_hull_meV_per_atom": 63, "magnetic_order": "ferrimagnetic"}, "notes_on_the_results": {"notes": ["The remaining notes are on the crystal's structure and ground state.", "The crystal lies 63 meV per atom above another structure of this formula, a measured one (COD 1544673) in space group P-1.", "Its opposed Mn moments are equal, as in an antiferromagnet, and it counts as ferrimagnetic only because no symmetry relates their sites."], "on_the_method": {"known_error": "We have no test on magnets or on bands as narrow as its holes', whose masses depend strongly on the functional and the U, and whose real carriers often hop as small polarons."}}, "run_times": {"this_property": ["r²SCAN+U single point with band energies, 8 runs (80 atoms, 4×4×4 k-mesh, spin-polarised): from 48 s (bands at 14 k-points) to 4.7 min (bands at 160 k-points) on 16 vCPUs, summing to 23 min.", "BoltzTraP2, band interpolation and Boltzmann transport (80 atoms, 10 bands, 168 irreducible k-points): 6 s on 4 vCPUs (AMD EPYC).", "Together these used 6.2 vCPU-hours."]}}